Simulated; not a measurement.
{"formula": "Sr6YCr(BO3)6", "space_group": "R-3", "property": "magnetic ordering temperature, exchange couplings and magnons", "method": {"name": "r²SCAN+U (U = 1 eV on Cr) fit to collinear orders' energies, with a classical Monte Carlo", "program": "The DFT code and UppASD 6.0.2", "known_error": "On oxides and fluorides with a U it was mostly too low, and came within a quarter of the measured ordering temperature for 7 of 9 in our first test but only 1 of 11 in a second, where it gave 0.1 to 2 times the measured one, and it was far too high for a ferromagnetic iodide."}, "notes": ["These values belong to the calculated collinear order, which may well not be the real one, and another order would have others.", "The couplings are from the energies of collinear orders, with the relaxed crystal held. 6 runs were made, in cells of up to 64 atoms. The k-meshes have 12 to 27 points.", "The remaining notes are on the crystal's structure and ground state.", "In our tests on oxides, the gap in r²SCAN with a U missed measured ones by 0.5 eV on average, and was about as often too wide as too narrow.", "r²SCAN+U can choose the wrong magnetic order, or give one to a crystal that really has none."], "caution": "The crystal's structure or ground state is in some doubt; see the notes after the results.", "values": {"curie_temperature_K": null}, "structure": {"cell": {"a": 12.194, "c": 9.142}, "sites": [["Sr", "18f", 0.0426, 0.4716, 0.3049], ["Y", "3a", 0, 0, 0], ["Cr", "3b", 0, 0, 0.5], ["B", "18f", 0.0571, 0.1924, 0.2414], ["O", "18f", 0.0071, 0.2632, 0.1909], ["O", "18f", 0.0326, 0.8715, 0.1509], ["O", "18f", 0.0432, 0.157, 0.3874]], "relaxed_in": "r²SCAN+U (U = 1 eV on Cr)", "starting_structure": "a calculated one from the Materials Cloud three-dimensional crystals database, as copied in the data set Massive Atomic Diversity"}, "ground_state": {"method": "r²SCAN+U", "program": "dft", "energy_above_hull_meV_per_atom": 0, "magnetic_order": "ferromagnetic", "kind_of_order_is_decided_in_this_method": false}, "notes_on_the_results": {"notes": ["They are fitted to E = −Σ J e·e over pairs of unit vectors, so a positive J favours parallel spins. There are 3 couplings, out to 9.3 Å, which take in those of longer bonds. They have as many terms as there are energies, so nothing tests the fit. The spins are Cr 3.0 μB, by the orders' net moments.", "No coupling reaches 0.01 meV, so its spins are as good as free, and there are no values.", "The remaining notes are on the crystal's structure and ground state.", "The magnetic order is undecided, since the lowest states are too close to rank with confidence. The spins lie 7.7 Å or more apart and hardly couple, so they would be paramagnetic at all but the lowest temperatures."]}, "run_times": {"this_property": ["r²SCAN+U single point, 6 runs (64 atoms, spin-polarised): from 25 s (12 k-points) to 1.7 min (18 k-points) on 16 vCPUs, summing to 5.1 min."]}}